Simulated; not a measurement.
{"formula": "Al2SiO5", "space_group": "Pnnm", "property": "electric field gradients and quadrupole couplings", "method": {"name": "r²SCAN", "program": "dft", "known_error": "In our tests on 74 crystals, 83 quadrupole couplings of various elements lay typically 10% from the measured ones, and within 25% four times in five, though small ones can be far off."}, "notes": ["The gradients are for atoms at rest. Vzz is the tensor's principal value of largest size. A coupling is the size of eQVzz/h, for the isotope's tabulated quadrupole moment Q (Stone, IAEA, INDC(NDS)-0833, 2021). A site's number counts its element's sites in the structure's order.", "The remaining notes are on the crystal's structure and ground state.", "The gap in r²SCAN is typically 20 to 30% too narrow, by our tests."], "caution": "Some of these results are doubtful; see the notes after them.", "structure": {"cell": {"a": 7.791, "b": 7.897, "c": 5.558}, "sites": [["Al", "4e", 0, 0, 0.2418], ["Al", "4g", 0.1297, 0.3612, 0], ["Si", "4g", 0.2462, 0.7484, 0], ["O", "4g", 0.0773, 0.1371, 0], ["O", "4g", 0.1029, 0.5999, 0], ["O", "4g", 0.4247, 0.6376, 0], ["O", "8h", 0.2298, 0.8666, 0.2396]], "relaxed_in": "r²SCAN", "starting_structure": "a measured one from the Crystallography Open Database"}, "values": {"sites": {"Al1": {"Vzz_1e21_V_per_m2": 3.76, "asymmetry": 0.07, "Vzz_axis": "at 90° to its shortest bond (to O)", "isotope": "27Al", "quadrupole_coupling_size_MHz": 13.3, "highest_NQR_line_MHz": 4.0}, "Al2": {"Vzz_1e21_V_per_m2": 1.48, "asymmetry": 0.71, "Vzz_axis": "along c", "isotope": "27Al", "quadrupole_coupling_size_MHz": 5.25, "highest_NQR_line_MHz": 1.46}, "Si": {"Vzz_1e21_V_per_m2": 1.83, "asymmetry": 0.52}, "O1": {"Vzz_1e21_V_per_m2": -5.05, "asymmetry": 0.21, "isotope": "17O", "quadrupole_coupling_size_MHz": 3.13, "highest_NQR_line_MHz": 0.93}, "O2": {"Vzz_1e21_V_per_m2": 4.38, "asymmetry": 0.78, "isotope": "17O", "quadrupole_coupling_size_MHz": 2.71, "highest_NQR_line_MHz": 0.743}, "O3": {"Vzz_1e21_V_per_m2": -6.2, "asymmetry": 0.88, "isotope": "17O", "quadrupole_coupling_size_MHz": 3.84, "highest_NQR_line_MHz": 1.04}, "O4": {"Vzz_1e21_V_per_m2": -7.1, "asymmetry": 0.55, "isotope": "17O", "quadrupole_coupling_size_MHz": 4.39, "highest_NQR_line_MHz": 1.25}}}, "measured": ["The measured quadrupole coupling of its Al atoms is 15.261 MHz, for ²⁷Al, the larger of two sites' couplings, by nuclear magnetic resonance, on a single crystal (quoted by Bräuniger, Molecules, 2024)."], "ground_state": {"method": "r²SCAN", "program": "dft", "energy_above_hull_meV_per_atom": 0, "magnetic_order": "none"}, "notes_on_the_results": {"notes": ["By Löwdin's projections, Al1's p orbital along the axis of Vzz holds 0.39 electrons, and the two across it 0.41 each on average; Al2's p orbital along the axis of Vzz holds 0.36 electrons, and the two across it 0.39 each on average. These counts move charge from anions to cations, so they compare only between sites with like neighbours, and to about 0.03 electron. So small an imbalance says little about the gradient.", "Where the asymmetry is near 1, Vzz's sign and axis say little."]}, "run_times": {"this_property": ["r²SCAN single point with electric field gradients (32 atoms, 120 k-points): 7 s on 16 vCPUs (Intel Xeon).", "r²SCAN single point (32 atoms, 120 k-points): 12 s on 16 vCPUs (AMD EPYC).", "Together these used 5.1 vCPU-minutes."]}}